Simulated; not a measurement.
{"formula": "BaCuScTeS2", "space_group": "Cmcm", "property": "effective masses", "method": {"name": "r²SCAN+rVV10 without spin–orbit coupling or phonons, as the bare bands' conductivity masses, averaged over each edge's carriers at 300 K", "program": "The DFT code and BoltzTraP2 26.3.1"}, "notes": ["A carrier's mass is the harmonic mean over directions.", "The distance to the next band is the least at one k-point, among the states within 0.1 eV of the edge.", "Spin–orbit coupling on its heavy atoms can change the masses markedly.", "Coordinates of k are in the reciprocal axes of the conventional cell.", "The remaining notes are on the crystal's structure and ground state.", "r²SCAN+rVV10 puts Cu's and Ag's filled d levels too high, so such a compound's gap is typically 0.6 to 1.1 eV too narrow, and can close."], "caution": "Some of these results are doubtful; see the notes after them.", "structure": {"cell": {"a": 3.984, "b": 14.311, "c": 10.481}, "sites": [["Ba", "4c", 0, 0.2195, 0.25], ["Cu", "4c", 0, 0.5264, 0.25], ["Sc", "4a", 0, 0, 0], ["Te", "4c", 0, 0.9121, 0.25], ["S", "8f", 0, 0.387, 0.5656]], "relaxed_in": "r²SCAN+rVV10", "starting_structure": "a calculated one from the Open Quantum Materials Database"}, "values": {"electron_mass_mₑ": 0.83, "electron_masses_by_direction_mₑ": {"along a": 0.41, "along c": 1.3, "along b": 2.6}, "electron_density_of_states_mass_mₑ": 1.1, "effective_density_of_conduction_states_at_300_K_per_cm3": 3e+19, "conduction_bottom_at": "zone-boundary point k = (0, 1, 0)", "distance_to_the_next_conduction_band_eV": 0.25, "hole_mass_mₑ": 0.45, "hole_masses_by_direction_mₑ": {"along a": 0.2, "along c": 0.68, "along b": 7.0}, "hole_density_of_states_mass_mₑ": 0.83, "effective_density_of_valence_states_at_300_K_per_cm3": 1.9e+19, "valence_top_at": "Γ", "distance_to_the_next_valence_band_eV": 0.24}, "ground_state": {"method": "r²SCAN+rVV10", "program": "dft", "energy_above_hull_meV_per_atom": 86, "magnetic_order": "none"}, "notes_on_the_results": {"notes": ["The gap of these bands, 0.46 eV, is well under HSE06's with spin–orbit coupling, 0.90, so a light band's mass is probably too light."], "on_the_method": {"known_error": "These bands' gap is far from HSE06's, which our tests don't cover, and a light band's mass can then be off by a factor of two or more."}}, "run_times": {"this_property": ["r²SCAN+rVV10 single point with band energies, 6 runs (12 atoms, 96 k-points): from 12 s (bands at 48 k-points) to 23 s (bands at 320 k-points) on 16 vCPUs (AMD EPYC), summing to 1.8 min.", "BoltzTraP2, band interpolation and Boltzmann transport (12 atoms, 4 bands, 631 irreducible k-points): 19 s on 4 vCPUs (Intel Xeon).", "Together these used 29 vCPU-minutes."]}}